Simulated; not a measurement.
{"defect": "N in place of Si", "passivant": "H", "place": "1.8 Å into the Si from interface 1, the upper (001) face of Si under HfO₂", "stack": "HfO₂ on Si(001)", "series": ["H beside N on the Si site of Si in a stack of HfO₂ on Si(001), by its depth at interface 1, the upper (001) face of Si under HfO₂"], "model": "The clean cell has 237 atoms and is 10.9 × 10.9 Å in the plane. It repeats 17 Å of Si and 14 Å of amorphous HfO₂, with no vacuum. The cell is a periodic stack of 17 Å of Si(001), at its own r²SCAN lattice in the plane, and 14 Å of amorphous HfO₂, of about 10.0 g/cm³. The channel's two faces have 24 Si–O and 4 Si–H bonds, and 2 Si–Si between their own atoms. The film has just enough oxygen to close every shell. The learned potentials NEP89 and PET-MAD melted the film and cooled it over about 160 ps, with restraints that kept the faces' chosen bonds, the layers and a small dipole, and kept it from crystallising. It was chosen from several such quenches for a clean gap and a weak field in the channel, in r²SCAN. r²SCAN made and undid 24 defects in it, to let it settle, and relaxed its atoms and its period. A real interface has many local structures, and this is only one model.", "method": "Plane-wave PAW DFT in our DFT code, with waves that fade out about a cutoff of 510 eV and end at 561, the one k-point (¼, ¼, ¼) and 0.01 eV of Gaussian smearing. The meta-GGA r²SCAN and the screened hybrid HSE06 each relaxed all the atoms, at a fixed lattice. The learned potential PET-MAD, which knows no charge, relaxed 95 starts of the bare defect and 86 with the passivant, and proposed their forms. Rough neutral single points, and then the relaxed states' orbitals, suggested which charges could be stable with the Fermi level between about -1.6 and 2.7 eV on HSE06's scale below. No charge past ±4 was tried, nor past ±2 in a cell that differs from the clean one only by an O atom or an added H. r²SCAN relaxed the likeliest forms, and any that were built by rule, with the charge +1, 0, −1, −2 or −3 when bare and +2, +1, 0, −1, −2, −3 or −4 with the passivant. In each charge that the bare defect or the passivated one held, it also relaxed any new form among the lowest two that another learned potential found from those forms and 32 or more distortions. For the bare and the passivated defect that search had two rounds, whose starts and forms are counted together, repeats included. The second had more and other distortions, and handed up to twice as many forms to r²SCAN. In the end, in the model of the images, one Gaussian and its dipole were replaced, unless that gave a lower energy, by three Gaussian charges of either sign, at the defect's centre and 4 Å above and below it, which add up to its own and are fitted to the far atoms' potential. The forms were then ranked again. HSE06 relaxed the lowest of them, and further starts. Each charge's lowest state was then solved again with a free spin and a search for lower electronic states. A charge counts only if it stays at the defect, and its periodic images are removed by this study's own solution of Komsa and Pasquarello's model for layered dielectrics. The single points are only of the charges that HSE06 holds. So small a cell can't show a shallow level. A layer's band edges are calculated apart, in the same functional on a k-mesh, and lined up by the potential at its inner atoms. They are the bulk material's, and lack a thin layer's confinement, though a monolayer's are those of the lone sheet. A crystal's have r²SCAN's shift from spin–orbit coupling, which nothing else has, and a glass's lie in the tails of its bands. No energy has vibrations or temperature.", "known_errors": "Against 10 measured activation energies of H₂'s reaction with dangling bonds and of the H's loss, with zero-point terms, HSE06 was 0.35 eV off on average (16% of their size). That missed our marks, but beat predicting no change between like cases. The others' mean misses were: HISS 0.36 eV (17%), r²SCAN 0.39 eV (18%). At the Si and Ge of a channel, its barriers counted from H₂ in the gas were on average 0.33 eV too low (21%), and its energies to free an H atom 0.48 eV too high (18%). Some of the measured barriers count from H₂ dissolved in the oxide, which could move that first error by 0.1 eV (6%) either way. Those are all in Si, SiGe, SiC or SiO₂, and no other material's, passivant's or step's energy was checked. r²SCAN's anharmonic X–H stretches were on average 2.6% from 12 measured ones, some of them on free surfaces. That failed our check, as it did no better between like cases than predicting no change. Against 10 measured levels of dangling bonds at Si and SiC under SiO₂, HSE06 was 0.58 eV off on average (28% of the gap). That failed our check, as it did no better between like cases than predicting no change. On Si its +1/0 levels were on average 0.31 eV too low (28%), and its 0/−1 levels 0.13 eV too high (12%). On SiC those of a C adatom over a second-layer C, which may not be the measured centre, were 2.01 eV too high (62%). Against 46 measured levels of main-group defects in bulk crystals, placed in the middle of such stacks' channels, HSE06 gave a value for 43, and was 0.13 eV off on average (7% of the gap). That missed our marks, but beat predicting no change between like cases. Against 24 measured levels of transition metals placed likewise, HSE06 was 0.18 eV off on average (13% of the gap). That passed our check. Against 9 measured levels in insulators, which are less surely assigned, HSE06 gave a value for 7, and was 0.54 eV off on average (8% of the insulator's calculated gap), mostly too low. That missed our marks, but beat predicting no change between like cases. Against 36 measured valence offsets at insulators, HSE06 was 0.73 eV off on average (36% of their size), mostly too low. That missed our marks, but beat predicting no change between like cases. HSE06's isotropic hyperfine couplings were a median of 22% from 9 measured ones. That missed our marks, but beat predicting no change between like cases. This stack's HSE06 barrier for holes from Si into amorphous HfO₂, as a mean over its interfaces, is 0.20 eV (8%) under the median of 6 laboratories' measurements, which span 0.6 eV. This stack's HSE06 barrier for electrons from the valence edge of Si into amorphous HfO₂, as a mean over its interfaces, is 0.07 eV (2%) under one laboratory's measurement. A 4×4 k-mesh moved r²SCAN's formation energies of seven defects by up to 0.03 eV (about 1%) in a stack on Si that is 12 Å wide, and a Si vacancy's by 0.18 eV (about 5%) in one of 11 Å. The search for forms had one round unless the method says two, and it can miss a lower one, above all in a glass. After one round, a harder search put some charge over 0.1 eV lower in r²SCAN in 18 of 70 random defects, by 0.55 eV on average (19% of those formation energies) and up to 1.3. After two, a third round did so in 8 of 50 others, by 0.47 eV on average (23% of those formation energies) and up to 1.0. A state with fewer than two unpaired electrons had our DFT code's light search for lower electronic states, and its standard one lowered none of 180 such states. In 139 defects, VASP's r²SCAN levels on the same structures differed by 0.02 eV on average (0.8% of the first layer's HSE06 gap). In 73 cases drawn at random, a wider search from another seed found a passivated form over 0.1 eV lower in r²SCAN for 21, by up to 3.44 eV (74% of its binding energy). In 69 cases, VASP's r²SCAN binding energy on the same structures differed by 0.03 eV on average (0.5%).", "notes": ["In HSE06's charge +2, +1 and −1 the passivant isn't bonded to N238, as it is in the rest. A level between the two sorts moves the passivant, which may have a barrier.", "The lone interstitial: In HSE06's charge +1 it brings the new bonds Si36–H238 and Si43–H238. In HSE06's charge −1 it brings the new bond Si55–H238.", "At a level outside the gap of Si, one of the two charges would in time give its carrier to those bands. It stays at the defect here, since this thin cell's gap is wider or its own atoms hold it.", "Bare: In HSE06 these atoms have left their sites in the clean stack, by up to 2.3 Å: in charge +1, 0 and −1, N238 and Si90; in charge −2 and −3, N238. The energies and levels of such a charge include that rearrangement.", "Bare: In HSE06's charge −2 the defect's rebonding has left Si77 short of a bond, about 4 Å away and 4.4 Å into the Si from interface 1, the upper (001) face of Si under HfO₂. A carrier on such an atom counts as staying at the defect, but the place given doesn't follow it there.", "With the passivant: In HSE06 these atoms have left their sites in the clean stack, by up to 3.0 Å: in charge +2, +1 and −1, N238 and Si90; in charge 0, O109. The energies and levels of such a charge include that rearrangement.", "With the passivant: In charge 0 it lies 0.7 Å into the Si from interface 1, the upper (001) face of Si under HfO₂.", "With the passivant: In charge −2 it lies 0.7 Å into the Si from interface 1, the upper (001) face of Si under HfO₂."], "conventions": "Edges, levels and orbitals count from each functional's own valence edge of Si, where that layer comes nearest to the bare defect, though a lone interstitial inside that layer counts from the edge at its own place. A built-in field makes that edge vary with depth, which moves any energy that changes the charge. A binding energy is what it takes to remove the passivant, and a reaction energy is negative where passivation gives energy off. An energy at an edge or at mid-gap has the Fermi level there in Si, and each defect in its lowest held charge. Atoms keep their numbers in the clean stack, added ones follow those, and z runs across the layers. Each near atom is at its periodic image nearest the defect, so a bond may cross the cell's edge. An IAO charge is an atom's charge in our DFT code's intrinsic atomic orbitals.", "band_edges_eV": {"HSE06": {"Si": {"valence": 0.0, "conduction": 1.13}, "amorphous HfO₂": {"valence": -2.19, "conduction": 3.36}}, "HISS": {"Si": {"valence": 0.0, "conduction": 1.41}, "amorphous HfO₂": {"valence": -2.52, "conduction": 3.84}}, "TASK": {"Si": {"valence": 0.0, "conduction": 1.0}, "amorphous HfO₂": {"valence": -1.92, "conduction": 3.39}}, "r²SCAN": {"Si": {"valence": 0.0, "conduction": 0.76}, "amorphous HfO₂": {"valence": -1.68, "conduction": 2.76}}, "G₀W₀ from HSE06, in the bulk crystal, on HSE06's scale, with no like correction to the defect's levels": {"known_error": "G₀W₀'s edges aren't shown to be better than the hybrids'. It has no vertex terms or vibrations, its gap of Si is 1.41 eV, or 26% over the 1.12 measured at room temperature, and a start from r²SCAN made seven crystals' gaps 6 to 15% narrower.", "Si": {"valence": -0.55, "conduction": 0.86}}}, "binding_energy_eV": {"against a free H atom": {"with both in charge +1": {"HSE06": 1.6, "HISS": 1.64, "r²SCAN": 1.57}, "with both in charge 0": {"HSE06": 4.94, "HISS": 5.2, "r²SCAN": 4.79}, "with both in charge −1": {"HSE06": 1.65, "HISS": 1.8, "r²SCAN": 1.78}, "with both in charge −2": {"HSE06": 4.02, "HISS": 4.33, "r²SCAN": 3.93}, "at the valence edge": {"HSE06": 4.04, "HISS": 4.43, "r²SCAN": 3.75}, "at mid-gap": {"HSE06": 3.47, "HISS": 3.73, "r²SCAN": 3.37}, "at the conduction edge": {"HSE06": 2.91, "HISS": 3.02, "r²SCAN": 2.99}}, "against interstitial H, as found at one place 7.9 Å into the Si": {"at the valence edge, where HSE06 gives that the charge +1": {"HSE06": 2.6, "r²SCAN": 2.46}, "at mid-gap, where HSE06 gives that the charge +1": {"HSE06": 2.6, "r²SCAN": 2.46}, "at the conduction edge, where HSE06 gives that the charge −1": {"HSE06": 1.96, "r²SCAN": 2.09}}}, "reaction_energy_at_mid-gap_eV": {"exchanging atoms with H₂ molecules": {"HSE06": -1.21, "HISS": -1.46, "r²SCAN": -1.03}}, "effect on the gap of Si": {"bare, it has the charge −1 across the gap, as a fixed charge or an ionised acceptor; with the passivant, it is neutral across the gap": ["HSE06", "HISS", "TASK", "r²SCAN"]}, "lowest_held_charges_as_the_Fermi_level_rises_through_that_gap": {"bare": {"HSE06": ["−1"], "HISS": ["−1"], "TASK": ["−1"], "r²SCAN": ["−1"]}, "passivated": {"HSE06": ["0"], "HISS": ["0"], "TASK": ["0"], "r²SCAN": ["0"]}}, "charge_transition_levels_eV": {"bare": {"+1/0, which are never the lowest together in HSE06": {"HSE06": 0.18, "HISS": 0.28, "TASK": -0.04, "r²SCAN": -0.04}, "+1/−1": {"HSE06": -0.37, "HISS": -0.25, "TASK": -0.75, "r²SCAN": -0.54}, "0/−1, which are never the lowest together in HSE06": {"HSE06": -0.91, "HISS": -0.77, "TASK": -1.46, "r²SCAN": -1.04}, "−1/−2, which are never the lowest together in HSE06": {"HSE06": 2.79, "HISS": 3.23, "TASK": 2.83, "r²SCAN": 2.4}, "−1/−3": {"HSE06": 1.94, "HISS": 2.19, "TASK": 1.68, "r²SCAN": 1.63}, "−2/−3, which are never the lowest together in HSE06": {"HSE06": 1.1, "HISS": 1.16, "TASK": 0.52, "r²SCAN": 0.85}}, "passivated": {"+2/+1, which are never the lowest together in HSE06": {"HSE06": -0.02, "HISS": 0.1, "TASK": -0.23, "r²SCAN": -0.24}, "+2/0": {"HSE06": -1.59, "HISS": -1.59, "TASK": -1.94, "r²SCAN": -1.75}, "+1/0, which are never the lowest together in HSE06": {"HSE06": -3.17, "HISS": -3.28, "TASK": -3.65, "r²SCAN": -3.26}, "0/−1, which are never the lowest together in HSE06": {"HSE06": 2.38, "HISS": 2.63, "TASK": 2.12, "r²SCAN": 1.96}, "0/−2": {"HSE06": 1.4, "HISS": 1.66, "TASK": 1.14, "r²SCAN": 1.11}, "−1/−2, which are never the lowest together in HSE06": {"HSE06": 0.43, "HISS": 0.7, "TASK": 0.15, "r²SCAN": 0.26}}}, "agreement_of_the_functionals": {"spread_of_the_binding_energy_at_mid-gap": "0.36 eV, or 10% of HSE06's binding energy", "all_give_the_reaction_with_the_elements_one_sign": true}, "bare_at_mid-gap_in_HSE06": [{"charge": "−1", "net_spin_moment_mu_B": 0, "atoms": [{"atom": "N238", "bonds_angstrom": {"Si90": 1.767, "Si101": 1.77, "Si85": 1.789}, "bond_angles_degrees": [119.2, 119.6, 120.6], "iao_charge": -1.07}, {"atom": "Si85", "bonds_angstrom": {"N238": 1.789, "Si93": 2.353, "Si77": 2.415, "Si74": 2.416}, "bond_angles_degrees": [95.4, 100.3, 110.9, 112.3, 116.5, 122.0], "iao_charge": 0.43, "iao_charge_in_the_clean_stack": -0.01}, {"atom": "Si90", "bonds_angstrom": {"O109": 1.635, "N238": 1.767, "Si82": 2.477, "Si89": 2.517}, "bond_angles_degrees": [92.4, 100.6, 107.2, 115.0, 120.0, 122.9], "iao_charge": 0.99, "iao_charge_in_the_clean_stack": -0.19}, {"atom": "Si101", "bonds_angstrom": {"O112": 1.616, "O107": 1.653, "N238": 1.77, "Si95": 2.395}, "bond_angles_degrees": [103.1, 105.5, 107.8, 111.1, 112.8, 116.1], "iao_charge": 1.36, "iao_charge_in_the_clean_stack": 1.04}, {"atom": "O109", "bonds_angstrom": {"Si90": 1.635, "Hf141": 2.029}, "bond_angles_degrees": [163.4], "iao_charge": -0.84, "iao_charge_in_the_clean_stack": -0.85}, {"atom": "Hf138", "bonds_angstrom": {"O144": 2.058, "O177": 2.065, "O105": 2.066, "O226": 2.175, "O200": 2.202, "O214": 2.237, "O189": 2.355}, "iao_charge": 1.54, "iao_charge_in_the_clean_stack": 1.54}, {"atom": "O112", "bonds_angstrom": {"Si101": 1.616, "Hf224": 2.046}, "bond_angles_degrees": [153.3], "iao_charge": -0.87, "iao_charge_in_the_clean_stack": -0.88}, {"atom": "Hf154", "bonds_angstrom": {"O115": 1.985, "O191": 1.993, "O173": 2.021, "O192": 2.112, "O114": 2.192, "O132": 2.209}, "iao_charge": 1.54, "iao_charge_in_the_clean_stack": 1.58}], "new_bonds_angstrom": {"Si85–N238": 1.79, "Si89–Si90": 2.52, "Si90–O109": 1.64, "Si90–N238": 1.77, "Si101–N238": 1.77}, "broken_bonds_angstrom": {"Si85–Si90": 3.07, "Si90–Si101": 3.06, "O109–Hf138": 3.56, "O112–Hf154": 3.47, "O158–Hf215": 2.87}, "largest_move_of_a_host_atom_angstrom": {"within 5 Å": 1.48, "beyond": 0.44}, "included_correction_for_periodic_images_eV": 0.05}], "passivated_in_HSE06": [{"charge": "+2", "net_spin_moment_mu_B": 0, "atoms": [{"atom": "N238", "bonds_angstrom": {"Si90": 1.725, "Si85": 1.865, "Si89": 1.902}, "bond_angles_degrees": [106.9, 121.3, 123.1], "iao_charge": -0.99}, {"atom": "H239", "bonds_angstrom": {"O109": 0.969}, "iao_charge": 0.41}, {"atom": "Si82", "bonds_angstrom": {"Si76": 2.302, "Si91": 2.318, "Si73": 2.327}, "bond_angles_degrees": [115.5, 117.7, 121.0], "iao_charge": 0.2, "iao_charge_in_the_clean_stack": 0.01}, {"atom": "Si90", "bonds_angstrom": {"O105": 1.687, "N238": 1.725, "O109": 1.74, "Si101": 2.566}, "bond_angles_degrees": [102.0, 103.7, 106.8, 108.3, 116.0, 118.2], "iao_charge": 1.18, "iao_charge_in_the_clean_stack": -0.19}, {"atom": "Si85", "bonds_angstrom": {"N238": 1.865, "Si74": 2.308, "Si93": 2.405, "Si77": 2.544}, "bond_angles_degrees": [97.4, 98.3, 99.3, 107.9, 119.6, 136.0], "iao_charge": 0.37, "iao_charge_in_the_clean_stack": -0.01}, {"atom": "O109", "bonds_angstrom": {"H239": 0.969, "Si90": 1.74, "Hf141": 2.298}, "bond_angles_degrees": [100.0, 106.1, 153.2], "iao_charge": -0.78, "iao_charge_in_the_clean_stack": -0.85}, {"atom": "Hf138", "bonds_angstrom": {"O200": 2.012, "O177": 2.028, "O144": 2.044, "O214": 2.168, "O226": 2.181, "O189": 2.312, "O105": 2.594}, "iao_charge": 1.49, "iao_charge_in_the_clean_stack": 1.54}], "new_bonds_angstrom": {"Si85–N238": 1.86, "Si89–N238": 1.9, "Si90–O105": 1.69, "Si90–O109": 1.74, "Si90–N238": 1.73, "O109–H239": 0.97}, "broken_bonds_angstrom": {"Si82–Si90": 4.33, "Si85–Si90": 2.89, "O109–Hf138": 3.59}, "largest_move_of_a_host_atom_angstrom": {"within 5 Å": 1.59, "beyond": 0.26}, "localised_orbitals": [{"eV": 0.33, "spin": "both", "filling": 0.0, "share_on_the_near_atoms": 0.53, "largest_shares": {"Si82": 0.39}}], "included_correction_for_periodic_images_eV": 0.14}, {"charge": "+1", "net_spin_moment_mu_B": 1, "atoms": [{"atom": "N238", "bonds_angstrom": {"Si90": 1.718, "Si85": 1.856, "Si89": 1.891}, "bond_angles_degrees": [107.2, 123.0, 124.4], "iao_charge": -0.99}, {"atom": "H239", "bonds_angstrom": {"O109": 0.972}, "iao_charge": 0.41}, {"atom": "Si82", "bonds_angstrom": {"Si76": 2.324, "Si91": 2.344, "Si73": 2.351}, "bond_angles_degrees": [109.6, 111.1, 113.4], "iao_charge": -0.07, "iao_charge_in_the_clean_stack": 0.01}, {"atom": "Si90", "bonds_angstrom": {"O105": 1.696, "N238": 1.718, "O109": 1.746, "Si101": 2.575}, "bond_angles_degrees": [101.9, 104.4, 105.7, 107.1, 115.9, 119.7], "iao_charge": 1.17, "iao_charge_in_the_clean_stack": -0.19}, {"atom": "Si85", "bonds_angstrom": {"N238": 1.856, "Si74": 2.307, "Si93": 2.398, "Si77": 2.555}, "bond_angles_degrees": [97.4, 98.2, 99.3, 106.4, 120.3, 137.5], "iao_charge": 0.37, "iao_charge_in_the_clean_stack": -0.01}, {"atom": "O109", "bonds_angstrom": {"H239": 0.972, "Si90": 1.746, "Hf141": 2.289}, "bond_angles_degrees": [101.6, 104.7, 153.0], "iao_charge": -0.78, "iao_charge_in_the_clean_stack": -0.85}, {"atom": "Hf138", "bonds_angstrom": {"O177": 2.027, "O200": 2.027, "O144": 2.047, "O214": 2.174, "O226": 2.177, "O189": 2.316, "O105": 2.523}, "iao_charge": 1.5, "iao_charge_in_the_clean_stack": 1.54}], "new_bonds_angstrom": {"Si85–N238": 1.86, "Si89–N238": 1.89, "Si90–O105": 1.7, "Si90–O109": 1.75, "Si90–N238": 1.72, "O109–H239": 0.97}, "broken_bonds_angstrom": {"Si82–Si90": 3.97, "Si85–Si90": 2.88, "O109–Hf138": 3.58}, "largest_move_of_a_host_atom_angstrom": {"within 5 Å": 1.59, "beyond": 0.26}, "hirshfeld_spins": {"Si82": 0.51}, "hyperfine_couplings_MHz": [{"atom": "Si82", "isotope": "Si-29", "isotropic": -232.7, "principal_values": [-360.4, -168.9, -168.8]}, {"atom": "Si83", "isotope": "Si-29", "isotropic": -26.3, "principal_values": [-40.8, -19.6, -18.5]}, {"atom": "Si91", "isotope": "Si-29", "isotropic": -6.0, "principal_values": [-13.1, -3.7, -1.1]}, {"atom": "N238", "isotope": "N-14", "isotropic": 7.4, "principal_values": [5.4, 5.5, 11.3]}], "localised_orbitals": [{"eV": 1.02, "spin": "down", "filling": 0.0, "share_on_the_near_atoms": 0.56, "largest_shares": {"Si82": 0.34}}], "included_correction_for_periodic_images_eV": 0.0}, {"charge": "0", "net_spin_moment_mu_B": 0, "atoms": [{"atom": "N238", "bonds_angstrom": {"H239": 1.033, "Si90": 1.765, "Si89": 1.787}, "bond_angles_degrees": [106.2, 109.4, 126.7], "iao_charge": -0.99}, {"atom": "H239", "bonds_angstrom": {"N238": 1.033}, "iao_charge": 0.31}, {"atom": "Si90", "bonds_angstrom": {"O109": 1.649, "N238": 1.765, "Si82": 2.359, "Si85": 2.389}, "bond_angles_degrees": [105.6, 106.1, 108.8, 110.7, 111.2, 114.0], "iao_charge": 0.95, "iao_charge_in_the_clean_stack": -0.19}, {"atom": "Si101", "bonds_angstrom": {"O112": 1.633, "O109": 1.639, "O107": 1.641, "Si95": 2.345}, "bond_angles_degrees": [102.9, 106.3, 107.1, 107.9, 112.5, 120.3], "iao_charge": 1.41, "iao_charge_in_the_clean_stack": 1.04}, {"atom": "O109", "bonds_angstrom": {"Si101": 1.639, "Si90": 1.649}, "bond_angles_degrees": [138.6], "iao_charge": -0.9, "iao_charge_in_the_clean_stack": -0.85}, {"atom": "Hf138", "bonds_angstrom": {"O177": 2.049, "O144": 2.063, "O105": 2.116, "O200": 2.171, "O214": 2.215, "O226": 2.226, "O189": 2.298}, "iao_charge": 1.53, "iao_charge_in_the_clean_stack": 1.54}, {"atom": "Hf141", "bonds_angstrom": {"O227": 1.96, "O189": 1.991, "O145": 1.994, "O164": 2.074, "O108": 2.15}, "iao_charge": 1.54, "iao_charge_in_the_clean_stack": 1.53}], "new_bonds_angstrom": {"Si89–N238": 1.79, "Si90–O109": 1.65, "Si90–N238": 1.76, "Si101–O109": 1.64, "N238–H239": 1.03}, "broken_bonds_angstrom": {"Si90–Si101": 3.08, "O109–Hf138": 4.37, "O109–Hf141": 4.35}, "largest_move_of_a_host_atom_angstrom": {"within 5 Å": 2.92, "beyond": 0.25}, "included_correction_for_periodic_images_eV": 0.0, "near_atoms_angstrom": {"H239": [0.28, 0.24, 0.36], "N238": [-0.28, -0.24, -0.36], "Si90": [0.81, -1.38, -1.15], "Si89": [-1.35, 0.94, -1.17], "O105": [1.49, 1.03, 1.56], "O109": [1.55, -2.22, 0.07], "Si103": [2.45, 2.12, 0.81], "Si85": [2.48, -0.23, -2.41], "Si84": [-0.06, 2.43, -2.47], "Si99": [-2.29, 2.77, 0.09], "Hf141": [-1.68, -1.6, 2.91], "Si81": [-2.89, -0.27, -2.49], "Hf138": [1.45, 0.38, 3.57], "Si82": [-0.28, -3.01, -2.46], "O110": [-2.64, 2.41, 1.62], "Si92": [1.24, 3.63, -0.83], "Si93": [3.83, 1.03, -0.87], "O108": [-2.9, -2.55, 1.42], "O226": [1.79, -1.8, 3.31], "Si101": [2.95, -3.02, 0.33], "O227": [-2.92, -0.09, 3.12], "O189": [-0.43, -0.77, 4.22], "O144": [-0.03, 1.77, 3.96], "O107": [4.07, -1.91, 0.8], "O164": [-0.85, -3.5, 2.94], "O177": [3.48, 0.12, 3.61], "O112": [2.56, -4.05, 1.54], "O214": [2.29, 2.18, 4.56], "O145": [-2.9, -2.5, 4.2], "O200": [1.43, 0.0, 5.71], "Si95": [3.95, -4.27, -1.39]}}, {"charge": "−1", "net_spin_moment_mu_B": 1, "atoms": [{"atom": "N238", "bonds_angstrom": {"Si82": 1.773, "Si90": 1.794, "Si101": 1.804}, "bond_angles_degrees": [115.0, 120.8, 123.4], "iao_charge": -1.04}, {"atom": "H239", "bonds_angstrom": {"Si90": 1.466}, "iao_charge": -0.15}, {"atom": "Si85", "bonds_angstrom": {"Si74": 2.299, "Si77": 2.332, "Si93": 2.359}, "bond_angles_degrees": [107.7, 116.6, 119.5], "iao_charge": -0.04, "iao_charge_in_the_clean_stack": -0.01}, {"atom": "Si82", "bonds_angstrom": {"N238": 1.773, "Si91": 2.368, "Si76": 2.396, "Si73": 2.429}, "bond_angles_degrees": [102.9, 105.0, 106.0, 108.6, 115.7, 117.6], "iao_charge": 0.45, "iao_charge_in_the_clean_stack": 0.01}, {"atom": "Si90", "bonds_angstrom": {"H239": 1.466, "O109": 1.637, "N238": 1.794, "Si89": 2.453}, "bond_angles_degrees": [98.8, 99.2, 107.1, 110.1, 114.5, 126.4], "iao_charge": 1.02, "iao_charge_in_the_clean_stack": -0.19}, {"atom": "Si101", "bonds_angstrom": {"O112": 1.621, "O107": 1.653, "N238": 1.804, "Si95": 2.393}, "bond_angles_degrees": [99.9, 107.3, 108.3, 110.0, 112.4, 118.5], "iao_charge": 1.34, "iao_charge_in_the_clean_stack": 1.04}, {"atom": "O109", "bonds_angstrom": {"Si90": 1.637, "Hf141": 2.004}, "bond_angles_degrees": [158.2], "iao_charge": -0.84, "iao_charge_in_the_clean_stack": -0.85}, {"atom": "Hf138", "bonds_angstrom": {"O105": 2.05, "O144": 2.051, "O177": 2.058, "O226": 2.188, "O200": 2.209, "O214": 2.244, "O189": 2.438}, "iao_charge": 1.54, "iao_charge_in_the_clean_stack": 1.54}], "new_bonds_angstrom": {"Si82–N238": 1.77, "Si89–Si90": 2.45, "Si90–O109": 1.64, "Si90–N238": 1.79, "Si90–H239": 1.47, "Si101–N238": 1.8}, "broken_bonds_angstrom": {"Si82–Si90": 3.1, "Si85–Si90": 3.54, "Si90–Si101": 3.04, "O109–Hf138": 3.08, "O112–Hf154": 3.14}, "largest_move_of_a_host_atom_angstrom": {"within 5 Å": 1.73, "beyond": 0.41}, "hirshfeld_spins": {"Si85": 0.5}, "hyperfine_couplings_MHz": [{"atom": "Si85", "isotope": "Si-29", "isotropic": -243.8, "principal_values": [-381.7, -175.3, -174.5]}, {"atom": "Si71", "isotope": "Si-29", "isotropic": -48.9, "principal_values": [-56.5, -45.9, -44.1]}, {"atom": "Si70", "isotope": "Si-29", "isotropic": -41.3, "principal_values": [-49.7, -37.8, -36.3]}, {"atom": "Si74", "isotope": "Si-29", "isotropic": 13.9, "principal_values": [12.8, 13.7, 15.3]}], "localised_orbitals": [{"eV": 0.32, "spin": "up", "filling": 1.0, "share_on_the_near_atoms": 0.57, "largest_shares": {"Si85": 0.39, "N238": 0.06}}], "included_correction_for_periodic_images_eV": 0.05}, {"charge": "−2", "net_spin_moment_mu_B": 0, "atoms": [{"atom": "N238", "bonds_angstrom": {"H239": 1.043, "Si89": 1.745, "Si90": 1.75}, "bond_angles_degrees": [108.2, 115.3, 136.3], "iao_charge": -0.99}, {"atom": "H239", "bonds_angstrom": {"N238": 1.043}, "iao_charge": 0.33}, {"atom": "O112", "bonds_angstrom": {"Si101": 1.621, "Hf224": 2.063}, "bond_angles_degrees": [154.6], "iao_charge": -0.88, "iao_charge_in_the_clean_stack": -0.88}, {"atom": "Hf154", "bonds_angstrom": {"O191": 1.989, "O115": 2.006, "O173": 2.013, "O192": 2.125, "O114": 2.183, "O132": 2.257}, "iao_charge": 1.55, "iao_charge_in_the_clean_stack": 1.58}, {"atom": "Hf148", "bonds_angstrom": {"O150": 2.024, "O140": 2.047, "O229": 2.087, "O189": 2.164, "O200": 2.178, "O188": 2.232, "O226": 2.471}, "iao_charge": 1.52, "iao_charge_in_the_clean_stack": 1.54}, {"atom": "O162", "bonds_angstrom": {"Hf190": 2.092, "Hf168": 2.122, "Hf170": 2.164}, "bond_angles_degrees": [100.8, 126.1, 133.1], "iao_charge": -0.81, "iao_charge_in_the_clean_stack": -0.81}, {"atom": "O158", "bonds_angstrom": {"Hf169": 2.015, "Hf147": 2.17, "Hf143": 2.278}, "bond_angles_degrees": [102.3, 126.4, 131.2], "iao_charge": -0.82, "iao_charge_in_the_clean_stack": -0.84}, {"atom": "Hf215", "bonds_angstrom": {"O233": 1.925, "O151": 1.983, "O221": 1.994, "O161": 2.145, "O128": 2.253}, "iao_charge": 1.61, "iao_charge_in_the_clean_stack": 1.61}], "new_bonds_angstrom": {"Si89–N238": 1.75, "Si90–N238": 1.75, "Hf148–O226": 2.47, "N238–H239": 1.04}, "broken_bonds_angstrom": {"O112–Hf154": 3.04, "Hf148–O162": 2.9, "O158–Hf215": 3.09}, "largest_move_of_a_host_atom_angstrom": {"within 5 Å": 0.59, "beyond": 0.41}, "included_correction_for_periodic_images_eV": 0.14}], "hydrogen's_vibrations_in_r²SCAN": {"charge": "0", "stretches_with_only_that_bond's_atoms_moving_per_cm": [{"bond": "N238–H239", "length_angstrom": 1.035, "with_H": {"harmonic": 3162, "anharmonic_fundamental": 2913}, "with_D": {"harmonic": 2310, "anharmonic_fundamental": 2179}}], "harmonic_modes_of_its_H_with_all_other_atoms_held_per_cm": [806, 1181, 3054], "their_zero_point_energy_eV": {"H": 0.313, "D": 0.221}}, "higher_forms_with_the_passivant": {"charge +2": {"r²SCAN": [{"eV_higher": 0.18, "net_spin_moment_mu_B": 0, "new_bonds_angstrom": {"Si85–N238": 1.88, "Si89–N238": 1.91, "Si90–O105": 1.97, "Si90–O109": 1.61, "Si90–N238": 1.73, "O105–H239": 0.98, "O128–Hf217": 2.74}, "broken_bonds_angstrom": {"Si82–Si90": 4.12, "Si85–Si90": 2.96, "O109–Hf138": 3.36, "Hf166–O177": 2.86}}]}, "charge 0": {"r²SCAN": [{"eV_higher": 1.0, "net_spin_moment_mu_B": 0, "new_bonds_angstrom": {"Si85–N238": 1.8, "Si89–Si90": 2.54, "Si90–O109": 1.65, "Si90–N238": 1.77, "Si101–N238": 1.78, "O105–H239": 0.97}, "broken_bonds_angstrom": {"Si85–Si90": 3.09, "Si90–Si101": 3.05, "O109–Hf138": 3.6, "O112–Hf154": 3.51}}, {"eV_higher": 1.35, "net_spin_moment_mu_B": 0, "new_bonds_angstrom": {"Si85–N238": 1.8, "Si89–Si90": 2.52, "Si90–O109": 1.65, "Si90–N238": 1.77, "Si101–N238": 1.77, "O139–H239": 0.98}, "broken_bonds_angstrom": {"Si85–Si90": 3.07, "Si90–Si101": 3.06, "O109–Hf138": 3.53, "O112–Hf154": 3.44}}, {"eV_higher": 1.49, "net_spin_moment_mu_B": 0, "new_bonds_angstrom": {"Si85–N238": 1.79, "Si89–Si90": 2.5, "Si90–O109": 1.73, "Si90–N238": 1.75, "Si101–N238": 1.77, "O109–H239": 1.03}, "broken_bonds_angstrom": {"Si85–Si90": 3.03, "Si90–Si101": 3.05, "O109–Hf138": 3.69, "O112–Hf154": 3.76, "O132–Hf135": 2.91}}, {"eV_higher": 1.53, "net_spin_moment_mu_B": 0, "new_bonds_angstrom": {"Si82–N238": 1.95, "Si85–N238": 2.07, "Si89–Si90": 2.4, "Si90–O109": 1.61, "Si90–N238": 1.94, "Si90–H239": 1.47, "Si101–N238": 1.94}, "broken_bonds_angstrom": {"Si82–Si90": 3.21, "Si85–Si90": 3.06, "Si90–Si101": 3.21, "O109–Hf138": 3.27, "O112–Hf154": 3.58, "O132–Hf135": 2.9}}, {"eV_higher": 2.31, "net_spin_moment_mu_B": 0, "new_bonds_angstrom": {"Si89–N238": 1.78, "Si90–O109": 1.64, "Si90–N238": 1.77, "N238–H239": 1.04}, "broken_bonds_angstrom": {"Si85–Si90": 3.65, "O109–Hf138": 3.62}}, {"eV_higher": 3.61, "net_spin_moment_mu_B": 0, "new_bonds_angstrom": {"Si85–N238": 1.85, "Si89–N238": 1.87, "Si90–O105": 1.72, "Si90–O109": 1.75, "Si90–N238": 1.72, "O109–H239": 0.98}, "broken_bonds_angstrom": {"Si82–Si90": 3.61, "Si85–Si90": 2.87, "O109–Hf138": 3.55}}, {"eV_higher": 4.37, "net_spin_moment_mu_B": 0, "new_bonds_angstrom": {"Si89–N238": 2.04, "Si90–N238": 2.02, "O109–N238": 1.41, "N238–H239": 1.03}, "broken_bonds_angstrom": {"O109–Hf138": 3.22}}, {"eV_higher": 4.69, "net_spin_moment_mu_B": 0, "new_bonds_angstrom": {"Si89–N238": 1.77, "Si89–H239": 1.57, "Si90–N238": 1.8, "Si99–H239": 1.77, "O109–N238": 1.42}, "broken_bonds_angstrom": {"Si89–Si99": 3.2, "O109–Hf138": 3.4}}, {"eV_higher": 4.72, "net_spin_moment_mu_B": 0, "new_bonds_angstrom": {"Si89–N238": 1.85, "Si90–N238": 1.86, "O105–N238": 1.51, "O109–H239": 0.99}, "broken_bonds_angstrom": {"O105–Hf138": 3.19}}]}, "charge −1": {"r²SCAN": [{"eV_higher": 0.32, "net_spin_moment_mu_B": 1, "new_bonds_angstrom": {"Si89–N238": 1.76, "Si90–O109": 1.67, "Si90–N238": 1.76, "O109–Hf224": 2.58, "N238–H239": 1.03}, "broken_bonds_angstrom": {"Si85–Si90": 3.47, "O109–Hf138": 3.61}}, {"eV_higher": 0.35, "net_spin_moment_mu_B": 1, "new_bonds_angstrom": {"Si89–O105": 1.7, "Si89–O109": 1.66, "Si89–N238": 1.71, "Si90–N238": 1.77, "N238–H239": 1.02}, "broken_bonds_angstrom": {"Si81–Si89": 4.35, "Si84–Si89": 3.43, "Si96–Si99": 2.68}}, {"eV_higher": 3.2, "net_spin_moment_mu_B": 1, "new_bonds_angstrom": {"Si90–N238": 1.84, "O109–N238": 1.42, "N238–H239": 1.02}, "broken_bonds_angstrom": {"O109–Hf138": 2.95}}]}, "charge −2": {"r²SCAN": [{"eV_higher": 0.51, "net_spin_moment_mu_B": 0, "new_bonds_angstrom": {"Si89–N238": 1.76, "Si90–O109": 1.73, "Si90–N238": 1.8, "O109–Hf224": 2.43, "N238–H239": 1.03}, "broken_bonds_angstrom": {"Si85–Si90": 3.04, "O109–Hf138": 3.55}}, {"eV_higher": 0.79, "net_spin_moment_mu_B": 0, "new_bonds_angstrom": {"Si89–N238": 1.69, "Si90–N238": 1.7, "O105–H239": 1.06, "Hf148–O226": 2.45}, "broken_bonds_angstrom": {"Hf148–O162": 2.86}}, {"eV_higher": 0.89, "net_spin_moment_mu_B": 0, "new_bonds_angstrom": {"Si82–N238": 1.79, "Si89–Si90": 2.5, "Si90–O109": 1.66, "Si90–N238": 1.8, "Si90–H239": 1.45, "Si101–N238": 1.81}, "broken_bonds_angstrom": {"Si82–Si90": 3.06, "Si85–Si90": 3.35, "Si90–Si101": 3.06}}, {"eV_higher": 3.36, "net_spin_moment_mu_B": 0, "new_bonds_angstrom": {"Si90–N238": 1.88, "O109–Hf224": 2.79, "O109–N238": 1.47, "Hf148–O226": 2.41, "N238–H239": 1.03}, "broken_bonds_angstrom": {"Hf148–O162": 2.89}}]}}, "charges_tried_and_not_held_with_the_passivant": {"r²SCAN": {"−3": "an electron lay in the stack's own empty states, wholly or in part", "−4": "an electron lay in the stack's own empty states, wholly or in part"}}, "run_times": ["r²SCAN relaxation in our DFT code, 27 runs (237 to 238 atoms): 115 to 728 s each on 16 vCPUs (AMD EPYC, Intel Xeon).", "search of the defect's forms with the learned potential PET-MAD, 6 runs (237 to 238 atoms): 250 to 689 s each on 16 vCPUs (AMD EPYC, Intel Xeon).", "r²SCAN single point with a search for lower states in our DFT code, 4 runs (237 to 238 atoms): 243 to 1,078 s each on 16 vCPUs (AMD EPYC, Intel Xeon).", "r²SCAN rough single points on the proposed forms in our DFT code, 17 runs (237 to 238 atoms): 56 to 231 s each on 16 vCPUs (AMD EPYC, AMD EPYC 9755, Intel Xeon, Intel Xeon 6975P-C).", "r²SCAN relaxation in our DFT code, 93 runs (237 to 238 atoms): 13 to 51 s each on one H100.", "relaxations with a learned potential, and not DFT, 21 runs (237 to 238 atoms): 5 to 21 s each on one shared H100.", "r²SCAN single point with a search for lower states in our DFT code, 14 runs (237 to 238 atoms): 16 to 27 s each on one H100.", "HSE06 relaxation in our DFT code (237 atoms): 712 s on 16 vCPUs (AMD EPYC).", "HSE06 single point with a search for lower states in our DFT code (237 atoms): 1,194 s on 32 vCPUs (AMD EPYC).", "HSE06 relaxation in our DFT code, 12 runs (237 to 238 atoms): 23 to 63 s each on one H100.", "HSE06 single point with a search for lower states in our DFT code, 10 runs (237 to 238 atoms): 55 to 70 s each on one H100.", "HISS single point with a search for lower states in our DFT code, 10 runs (237 to 238 atoms): 69 to 96 s each on one H100.", "HISS single point with a search for lower states in our DFT code (237 atoms): 1,365 s on 32 vCPUs (AMD EPYC).", "TASK single point with a search for lower states in our DFT code, 10 runs (237 to 238 atoms): 16 to 30 s each on one H100.", "TASK single point with a search for lower states in our DFT code (237 atoms): 240 s on 16 vCPUs (AMD EPYC).", "r²SCAN displacements of hydrogen in our DFT code (238 atoms): 755 s on 16 vCPUs (Intel Xeon 6975P-C).", "HSE06 relaxation in our DFT code, 6 runs (238 atoms): 20 to 39 s each on one H200.", "HSE06 single point with a search for lower states in our DFT code, 3 runs (238 atoms): 57 to 67 s each on one H200."]}